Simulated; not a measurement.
{"formula": "K2Te2O7", "space_group": "Imma", "property": "effective masses", "method": {"name": "r²SCAN without spin–orbit coupling or phonons, as the bare bands' conductivity masses, averaged over each edge's carriers at 300 K", "program": "The DFT code and BoltzTraP2 26.3.1"}, "notes": ["A carrier's mass is the harmonic mean over directions.", "The distance to the next band is the least at one k-point, among the states within 0.1 eV of the edge.", "Coordinates of k are in the reciprocal axes of the conventional cell.", "The remaining notes are on the crystal's structure and ground state.", "The gap in r²SCAN is typically 20 to 30% too narrow, by our tests."], "caution": "Some of these results are doubtful; see the notes after them.", "values": {"electron_mass_mₑ": 0.51, "electron_masses_by_direction_mₑ": {"along b": 0.46, "along c": 0.53, "along a": 0.54}, "electron_density_of_states_mass_mₑ": 0.49, "effective_density_of_conduction_states_at_300_K_per_cm3": 8.7e+18, "conduction_bottom_at": "Γ", "distance_to_the_next_conduction_band_eV": 3.06, "hole_mass_mₑ": 2.3, "hole_masses_by_direction_mₑ": {"along b": 1.6, "along c": 2.2, "along a": 4.8}, "hole_density_of_states_mass_mₑ": 3.8, "effective_density_of_valence_states_at_300_K_per_cm3": 1.9e+20, "valence_top_at": "zone-boundary point k = (0.5, 0, 0.5)", "distance_to_the_next_valence_band_eV": 0.1}, "structure": {"cell": {"a": 7.431, "b": 10.343, "c": 7.921}, "sites": [["K", "4a", 0, 0, 0], ["K", "4c", 0.25, 0.25, 0.25], ["Te", "4b", 0, 0, 0.5], ["Te", "4d", 0.25, 0.25, 0.75], ["O", "4e", 0, 0.25, 0.8387], ["O", "8h", 0, 0.0816, 0.2993], ["O", "16j", 0.1986, 0.1222, 0.5794]], "relaxed_in": "r²SCAN", "starting_structure": "a calculated one from the Alexandria database"}, "ground_state": {"method": "r²SCAN", "program": "dft", "energy_above_hull_meV_per_atom": 0, "magnetic_order": "none"}, "notes_on_the_results": {"notes": ["The gap of these bands, 1.21 eV, is well under HSE06's with spin–orbit coupling, 2.28, so their edges may be other states than the real ones, or have other shapes."], "on_the_method": {"known_error": "These bands' gap is far from HSE06's, which our tests don't cover, and a light band's mass can then be off by a factor of two or more."}}, "run_times": {"this_property": ["r²SCAN single point with band energies, 5 runs (22 atoms, 3×3×3 k-mesh): from 12 s (bands at 38 k-points) to 34 s (bands at 243 k-points) on 16 vCPUs (Intel Xeon), summing to 2.0 min.", "r²SCAN single point with band energies (22 atoms, 3×3×3 k-mesh, bands at 16 k-points): 15 s on 4 vCPUs (Intel Xeon).", "BoltzTraP2, band interpolation and Boltzmann transport (22 atoms, 5 bands, 518 irreducible k-points): 18 s on 4 vCPUs (AMD EPYC).", "Together these used 35 vCPU-minutes."]}}